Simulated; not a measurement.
{"formula": "Sr2Sc2O5", "space_group": "C2/m", "property": "vacancy", "of": {"defect": "O vacancy", "site": ["O", "4i", 0.1483, 0, 0.5502], "charge": 0}, "method": {"name": "r²SCAN supercell, relaxed in a fixed cell", "program": "dft", "known_error": "In 25 pure metals the vacancy's energy was 0.3 eV from the measured one on average and up to 1.1 eV off, and O's in twelve oxides 0.8 eV and up to 1.9; no alloy or metallic compound was checked, and of magnetic compounds only two oxides, whose O vacancies were 0.3 and 0.9 eV too high."}, "notes": ["It is in a supercell of 72 atoms that repeats every 10.3 Å.", "In the compound the chemical potential of O is at most its element's, and wherever it is lower, the vacancy costs less by as much.", "Only the neutral defect was calculated, though in a crystal with a gap a charged one may cost less.", "An element's sites are numbered in the order in which the structure lists them.", "The remaining notes are on the crystal's structure and ground state.", "The gap in r²SCAN is typically 20 to 30% too narrow, by our tests."], "caution": "Some of these results are doubtful; see the notes after them.", "structure": {"cell": {"a": 11.486, "b": 4.15, "c": 6.101, "beta": 114.1}, "sites": [["Sr", "4i", 0.3861, 0, 0.6888], ["Sc", "4i", 0.1429, 0, 0.8654], ["O", "2a", 0, 0, 0], ["O", "4i", 0.1483, 0, 0.5502], ["O", "4i", 0.3387, 0, 0.0712]], "relaxed_in": "r²SCAN", "starting_structure": "a calculated one from the Alexandria database"}, "values": {"formation_energy_with_its_atom_put_in_its_element_eV": 6.59, "the_same_with_no_atom_moved_eV": 6.8, "element_as": "O₂ molecules", "change_of_net_moment_muB": 0.0}, "ground_state": {"method": "r²SCAN", "program": "dft", "energy_above_hull_meV_per_atom": 92, "magnetic_order": "none"}, "notes_on_the_results": {"notes": ["Another defect let the crystal relax to a form that is 4 meV per atom lower, so the crystal is unstable at 0 K, and these numbers are for the undistorted form.", "Of the sites that DFT relaxed, the cheapest is O2.", "Relaxing moves the nearest atom, Sc, by 0.11 Å outwards.", "The crystal's gap in r²SCAN is 4.14 eV, and the vacancy leaves 2.0 electrons in it, about 3.0 eV above the valence band.", "A learned potential (PET-OMat) gave DFT its first guesses, and found no other low minimum by pushing the atoms around this vacancy. DFT also started from the undistorted crystal, and that gave the form that counts. Also relaxed: O2 from its first guess, 0.15 eV higher (its largest move is O's 1.61 Å, its shortest new contact is O–Sc at 2.02 Å and its highest filled level lies about 3.3 eV above the valence band); O1 from the undistorted crystal, 0.33 eV higher (its largest move is Sc's 0.10 Å and its highest filled level lies about 3.2 eV above the valence band); O1 from its first guess, 0.49 eV higher (its largest move is O's 0.78 Å, its shortest new contact is O–Sc at 2.29 Å and its highest filled level lies about 3.7 eV above the valence band). A further site was relaxed only with that potential, which puts O3 higher, though it can misrank them."]}, "run_times": {"this_property": ["The learned potential PET-OMat, relaxations of a supercell with a vacancy (71 atoms, 3 defect positions): 1.9 min on 16 vCPUs (AMD EPYC).", "r²SCAN relaxation in a fixed cell, 7 runs (8 k-points): from 22 s (71 atoms, 6 steps) to 72 s (71 atoms, spin-polarised, 6 steps) on 16 vCPUs (Intel Xeon), summing to 5.7 min.", "r²SCAN single point, 16 runs (71 atoms): from 9 s (8 k-points) to 91 s (16 k-points, spin-polarised) on 16 vCPUs, summing to 12 min.", "r²SCAN single point, 2 runs (9 atoms): 7 s (64 k-points) and 10 s (128 k-points) on 4 vCPUs (Intel Xeon).", "Together these used 5.2 vCPU-hours.", "Its runs, timed or not, include those on the perfect crystal, but not any shared ones behind its element's energy."]}}